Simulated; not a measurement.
{"formula": "Gd3Ga5O12", "space_group": "Ia-3d", "property": "sound speeds, the Debye temperature, and rough estimates of the thermal conductivity", "method": {"name": "Christoffel's equation for sound, starting from the crystal as relaxed in BEEF-vdW", "program": "VASP 6.6.1", "run_in": "BEEF-vdW", "by_quantity": ["Debye temperature, longitudinal speed of sound, transverse speed of sound: BEEF-vdW, from the elastic constants"], "in_general": "The elastic constants, from strained cells in the ground state's own method, give the speeds and the Debye temperature. Cahill's model gives the conductivity of a glass, and Slack's formula a rough one for the crystal, with no scattering calculated and the anharmonicity guessed from Poisson's ratio. In our test on 51 measured crystals, with r²SCAN's elastic constants, Slack's was typically off by a factor of 2.6, either way. The ground state's own program gives the stresses. Our own scripts fit the elastic constants to them, and apply the published formulas."}, "structure": {"cell": {"a": 12.565}, "sites": [["Gd", "24c", 0.125, 0, 0.25], ["Ga", "16a", 0, 0, 0], ["Ga", "24d", 0.375, 0, 0.25], ["O", "96h", 0.0279, 0.0542, 0.6499]], "relaxed_in": "BEEF-vdW", "starting_structure": "a measured one from the Crystallography Open Database"}, "values": {"longitudinal_sound_speed_of_a_polycrystal_in_km/s": 6.04, "shear_sound_speed_of_a_polycrystal_in_km/s": 3.36, "Debye_mean_of_the_sound_speeds_in_km/s": 3.74, "highest_sound_speed_in_any_direction_in_km/s": 6.1, "lowest_sound_speed_in_any_direction_in_km/s": 3.24, "acoustic_impedance_of_a_polycrystal_in_MRayl": 41.0, "Debye_temperature_from_the_elastic_constants_in_K": 481, "least_lattice_thermal_conductivity_at_300_K_by_Cahill's_model_in_W/(m_K)": 1.13, "lattice_thermal_conductivity_at_300_K_by_Slack's_formula_in_W/(m_K)": 2.7}, "notes_on_the_results": {"notes": ["Sound, from the elastic constants by VASP's BEEF-vdW: in a polycrystal 6.04 km/s lengthwise and 3.36 in shear, from a bulk modulus of 146 GPa, a shear modulus of 76.3 GPa and a density of 6.78 g/cm³. Its acoustic impedance is 41.0 MRayl.", "The three waves' speeds in km/s are 5.96, 3.43 and 3.43 along a. Over all directions they range from 3.24 to 6.10.", "Debye temperature: 481 K, from a mean speed of 3.74 km/s, which is over the single crystal's directions and weights the slowest waves most.", "Cahill's model gives 1.13 W/(m K) at 300 K for the conductivity that its lattice would have as a glass, which is roughly the least that it could have.", "Slack's formula gives 2.7 W/(m K) at 300 K, for 80 atoms in the primitive cell and a Grüneisen parameter of 1.64, which is only guessed from Poisson's ratio, 0.28. No scattering of phonons was calculated."]}, "run_times": {"this_calculation": ["The learned potential PET-OMat, finite-difference Hessian to precondition DFT's relaxation, 5 runs (80 atoms): 23 to 46 s each on 4 vCPUs (AMD EPYC), summing to 3.3 min.", "VASP, BEEF-vdW relaxation in a fixed cell for the elastic constants, 5 runs (80 atoms, 3×3×3 k-mesh, spin-polarised): from 2.3 h (2 steps) to 3.5 h (3 steps) on 32 vCPUs, summing to 14 h.", "Together these used 443 vCPU-hours."]}}